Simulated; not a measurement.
{"film": "amorphous In–Ga–Zn oxide (In:Ga:Zn = 1:3:2)", "defect": "one added H", "method": "Plane-wave PAW DFT in VASP 6.6.1, with the potentials In_d, Ga_d_GW, Zn, O and H, at 450 eV, in a periodic amorphous cell of about 72 metal atoms, made self-consistent at the one k-point (¼, ¼, ¼). Each run begins with a rough one in PBEsol, which in a charged cell gives a BRMIX warning, as it starts from neutral atoms. Every run is a single point at a structure that r²SCAN relaxed in our DFT code, in a cell that a learned potential had quenched. A defect's structure is a minimum from a search about one site. It needn't be the lowest there, nor its charge the stable one. The cell has one defect for about 100 O, and a uniform background cancels any charge. Its O are matched to the perfect film's by the least movement, which also names any vacant site, and a distance from the defect is from the nearest of that site and its H. r²SCAN and LAK are meta-GGAs, and HSE06 is a screened hybrid. A shift is a core electron's binding energy, as XPS sees it, less its element's mean in the perfect cell. An initial-state shift has no hole, and is that of the depth of r²SCAN's 1s level, for the metals too. A shift with the hole comes from the cost in total energy of taking an electron from one atom's O 1s, In 3d, Ga 2p or Zn 2p shell and out of the cell, while the valence electrons relax, without spin, and the atoms and the other core electrons are held. That cost less the 1s level's depth is set against its mean over eight O, or two atoms of that metal, drawn at random from the perfect cell, and the difference is added to the initial-state shift. A defect's cell is aligned with the perfect one on the levels of the half of the atoms that lie furthest from the defect. The atoms described are any hydroxyl's O, the nearest metal to any H on metal and, where electrons are trapped, the nearby metal or pair of metals whose spheres gain most s electrons in r²SCAN. Beside an H, those must also match the metals that hold the electrons in our DFT code. If that leaves no O or no metal, the most changed one is added, which is that within 4 Å whose 1s level the defect moves most, up or down. In, Ga and Zn count as bonded to O within 2.65, 2.35 and 2.5 Å, and to H within 2.45, 2.2 and 2.25, and H to O within 1.3.", "film's_making": "The film is modelled by 8 cubic, periodic and stoichiometric cells of 168 atoms, with no surface and no hydrogen of their own. A learned potential cooled each from a melt, at 10 K/ps from 1,900 to 700 K, at no pressure. r²SCAN relaxed the cells to zero pressure, though a cube keeps a shear stress of about 1 GPa, and aged them: it put a vacancy (neutral, and +2) or a proton at each O, or a hydride beside each metal atom, relaxed, undid that and relaxed again, and kept any form that was over 0.04 eV lower with no O–O or metal–metal bond. A wider search can still find lower ones. A sputtered or ALD film isn't made so, and its structure may differ.", "known_errors": "An initial-state shift can have the wrong sign beside a defect: in our first 450 or so defects, r²SCAN's hole added 0.4 to 1.0 eV at a hydroxyl, and took 0.3 to 1.0 eV from a metal with trapped electrons, 0.2 ± 0.1 from a hydride's metal and 0.1 ± 0.2 from an O beside a vacancy. Beside a charged defect that was alone, with no free carriers, the shifts would be roughly 0.2 eV higher for each positive charge and lower for each negative one, which can be 100% of them, and that isn't added. The few drawn atoms leave the zero of the shifts with a hole unsure by about 0.04 eV, or 8% of a shift of 0.5 eV. In five defects' cells, a cutoff of 600 eV or four k-points moved r²SCAN's shifts by at most 0.01 eV, or 2% of their mean size. Between gases, such shifts were within about 5% of those of PySCF with all electrons, though each metal had only two or three gases. No larger cell was tried, and no second code has repeated a film.", "lab_check": "Against hydroxyls' measured O 1s shifts in eight crystalline hydroxides and oxyhydroxides, r²SCAN's were 14% (0.16 eV) off on average, mostly too small, which passes our bar of 25%. LAK's and HSE06's were 12% off. In amorphous InGaZnO₄, ZnGa₂O₄ and ZnAl₂O₄, seven separations of O 1s from a metal's line, less the same in that metal's own oxide, were 92% (0.23 eV) off in r²SCAN, which misses that bar, though the sources themselves scatter by 0.1 to 0.3 eV. The shifts of metal–metal bonds in GaSe and InSe had the right sign and were 33% too small, but are too few for a test. No shift at a vacancy or a hydride was checked.", "series": "XPS shifts: added H atoms in amorphous In–Ga–Zn oxide (In:Ga:Zn = 1:3:2)", "cell": {"name": "cell 3, site 72", "atoms_with_no_defect": "In12 Ga36 Zn24 O96", "side_Å": 12.78, "film's_density_g/cm³": 5.48}, "charge": "−1", "hydrogen_is": "H on metal", "atoms_within_4_Å_of_the_defect_or_described_below,_by_their_numbers_in_this_cell,_xyz_in_Å": "H 168: 0.00 0.00 0.00; Zn 70: -0.70 1.70 -0.35; In 3: 1.79 -0.65 0.39; Ga 45: 0.10 0.62 2.49; O 144: 0.08 1.67 -2.09; O 74: 0.81 -1.28 2.24; O 165: -0.53 2.18 1.51; O 72: 1.65 -1.45 -1.64; In 8: 0.20 -0.30 -2.74; O 80: 1.82 1.07 1.81; Zn 64: -0.92 -1.98 1.76; O 161: -1.82 -0.58 -2.15; O 112: -1.65 -0.24 2.55; O 121: -1.79 -2.66 0.23; O 99: 3.03 1.04 -0.40; O 159: -2.71 1.75 -0.20; Zn 63: -2.98 0.88 1.65; Ga 24: -2.65 -2.00 -1.26; Ga 27: 2.39 2.53 0.82; O 155: 1.03 -3.65 0.02; Ga 22: -3.27 0.81 -1.82; Ga 15: 1.29 -3.24 -1.78; O 100: 1.54 3.59 -0.49", "about_this_form": ["This form came from a search for H on metal, which usually isn't the lowest at this charge: in r²SCAN a hydroxyl beside a metal–metal bond is often lower.", "The film doesn't go back once this defect is undone, so its changes include a lasting rearrangement."], "atoms": [{"line": "O 1s of atom 121", "is": "the most changed O within 4 Å", "neighbours_(and_how_many_O_each_metal_has)": "Ga at 1.84 Å (4 O), Zn at 1.88 Å (4 O), Ga at 1.91 Å (5 O)", "from_the_defect_Å": 3.22, "in_the_perfect_film": "Ga at 1.86 Å (4 O), Ga at 1.87 Å (4 O), Zn at 1.90 Å (4 O)", "moved_from_there_Å": 0.21, "initial-state_shift_in_r²SCAN_eV": 0.03, "of_which_the_change_from_the_perfect_film_eV": -0.33, "shift_with_the_hole_eV": {"r²SCAN": 0.26, "LAK": 0.26, "HSE06": 0.25}}, {"line": "Zn 2p of atom 70", "is": "the nearest metal to an H on metal", "neighbours": "O at 1.91, 1.92 and 2.02 Å; H at 1.87 Å; nearest metal Ga at 2.96 Å", "from_the_defect_Å": 1.87, "in_the_perfect_film": "O at 1.93, 1.97, 2.00, 2.10 and 2.38 Å; nearest metal Ga at 3.04 Å", "moved_from_there_Å": 0.28, "initial-state_shift_in_r²SCAN_eV": 0.43, "of_which_the_change_from_the_perfect_film_eV": 0.84, "shift_with_the_hole_eV": {"r²SCAN": 0.08, "LAK": 0.09, "HSE06": 0.06}}], "other_atoms_within_4_Å": {"columns": "the atom (and its neighbours), its distance from the defect in Å, its initial-state shift in r²SCAN, and the change in that from the perfect film, in eV", "rows": ["In 3 (5 O and 1 H, was 6 O) 1.95 0.16 0.32", "Ga 45 (5 O) 2.57 -0.01 0.07", "O 144 (InGaZn, was In2Zn) 2.68 -0.44 0.21", "O 74 (InGaZn2) 2.70 0.04 -0.10", "O 165 (Ga2Zn) 2.71 -0.23 0.11", "O 72 (In2Ga, was In3Ga) 2.74 0.17 0.13", "In 8 (5 O, was 6 O) 2.76 -0.06 -0.06", "O 80 (InGa2) 2.78 -0.78 -0.04", "Zn 64 (4 O) 2.81 -0.06 -0.05", "O 161 (InGa2) 2.88 -0.10 0.07", "O 112 (InGaZn2) 3.05 0.08 0.00", "O 99 (InGa2Zn) 3.22 0.22 0.14", "O 159 (Ga2Zn2) 3.24 0.32 0.19", "Zn 63 (4 O) 3.52 0.01 0.11", "Ga 24 (4 O) 3.55 0.35 -0.07", "Ga 27 (5 O) 3.57 -0.06 0.04", "O 155 (Ga2Zn) 3.80 -0.11 -0.25", "Ga 22 (5 O) 3.83 -0.13 0.07", "Ga 15 (4 O) 3.92 -0.28 -0.03", "O 100 (Ga3, was Ga3Zn) 3.94 -0.06 0.01"]}, "initial-state_shifts_in_r²SCAN_of_the_cell's_96_O": {"mean_change_from_the_perfect_film_of_the_12_within_4_Å_eV": 0.01, "greatest_eV": {"here": 0.82, "at_the_same_sites_in_the_perfect_film": 0.83}, "number_over_+0.8_eV": {"here": 2, "at_the_same_sites_in_the_perfect_film": 1}}, "rough_addition_to_the_shifts_beside_the_defect_if_it_were_alone,_with_no_background_or_free_carriers,_as_a_point_charge_in_the_film's_calculated_static_permittivity_eV": -0.23, "mean_seconds_for_one_hole_on_16_vCPUs,_with_the_last_two_starting_from_r²SCAN's_orbitals": {"the start in PBEsol": 272, "r²SCAN": 498, "LAK": 466, "HSE06": 2930}, "run_times": ["r²SCAN ground state, with core levels and field gradients, in VASP, 2 runs (168 to 169 atoms): 757 to 1,026 s each on 16 vCPUs (AMD EPYC, Intel Xeon).", "single points with a core hole in r²SCAN, then LAK, then HSE06, in VASP, 2 runs (169 atoms): 4,030 to 4,304 s each on 16 vCPUs (AMD EPYC).", "LAK ground state, with core levels and field gradients, in VASP (169 atoms): 903 s on 16 vCPUs (AMD EPYC).", "HSE06 ground state, with core levels and field gradients, in VASP (169 atoms): 3,426 s on 16 vCPUs (Intel Xeon)."]}